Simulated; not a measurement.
{"formula": "GeO2", "space_group": "P3_121", "property": "Seebeck coefficient against doping and temperature", "of": {"carriers": "holes"}, "method": {"name": "Boltzmann equation at a constant relaxation time, on HSE06's bands with spin–orbit coupling, as our own script fitted them to its levels and r²SCAN's", "program": "The DFT code and BoltzTraP2 26.3.1", "known_error": "In our only tests with gaps over 1 eV in r²SCAN, on three oxides and TiCoSb, whose gaps reach 2.2 eV, it fell short of all 14 measured coefficients, typically by a third."}, "notes": ["BoltzTraP2 interpolated the bands from 94 k-points that symmetry leaves distinct, and misses further points near the edges by about 2 meV.", "Each mass is that of one parabolic band with as many holes and the same conductivity or Seebeck coefficient.", "The values without an axis are for grains of all orientations side by side.", "While one sign of carrier conducts, the coefficient depends on how the relaxation time changes with energy, and not on its length. The second set of values has scattering in proportion to the density of states, which in doped crystals missed measurements by more, nearly always falling short, and sometimes had the wrong sign.", "Doping only moves the Fermi level in the static crystal's bands, which is crude at 10²¹ per cm³. Phonon drag and polarons are left out, and whether the crystal can be so doped or so heated isn't calculated.", "The remaining notes are on the crystal's structure and ground state.", "A real form can lie above another if it is made at high pressure or temperature. DFT can also misrank two forms, as r²SCAN puts rutile above anatase, and hcp Co above bcc.", "The gap in r²SCAN is typically 20 to 30% too narrow, by our tests."], "caution": "Some of these results are doubtful; see the notes after them.", "values": {"net_doping_per_cm3": [1e+18, 1e+19, 1e+20, 1e+21], "seebeck_coefficient_microvolt_per_K": {"300 K": [838, 639, 441, 241], "600 K": [881, 683, 485, 286], "900 K": [914, 716, 517, 319]}, "seebeck_coefficient_with_scattering_by_density_of_states_microvolt_per_K": {"300 K": [836, 638, 439, 241], "600 K": [887, 689, 490, 292], "900 K": [920, 722, 524, 326]}, "seebeck_coefficient_by_axis_microvolt_per_K": {"a": {"300 K": [856, 658, 459, 259], "600 K": [878, 680, 481, 280], "900 K": [898, 700, 501, 301]}, "c": {"300 K": [823, 625, 426, 226], "600 K": [884, 686, 488, 290], "900 K": [927, 729, 530, 333]}}, "conductivity_over_relaxation_time_1e18_per_ohm_m_s": {"300 K": [0.004, 0.04, 0.4, 3.9], "600 K": [0.003, 0.03, 0.3, 2.9], "900 K": [0.0024, 0.024, 0.24, 2.4]}, "conductivity_over_relaxation_time_by_axis_1e18_per_ohm_m_s": {"a": {"300 K": [0.0027, 0.026, 0.27, 2.6], "600 K": [0.0021, 0.021, 0.21, 2.1], "900 K": [0.0016, 0.016, 0.16, 1.6]}, "c": {"300 K": [0.0068, 0.068, 0.68, 6.4], "600 K": [0.0047, 0.047, 0.47, 4.6], "900 K": [0.004, 0.04, 0.4, 4.0]}}, "fermi_level_below_the_valence_band_top_eV": {"300 K": [-0.21, -0.15, -0.09, -0.02], "600 K": [-0.45, -0.33, -0.21, -0.09], "900 K": [-0.71, -0.53, -0.35, -0.17]}, "conductivity_mass_in_electron_masses": {"300 K": [7.0, 7.0, 7.0, 7.2], "600 K": [9.4, 9.4, 9.5, 9.7], "900 K": [12, 12, 12, 12]}, "seebeck_mass_in_electron_masses": {"300 K": [14, 14, 14, 14], "600 K": [10, 10, 10, 9.8], "900 K": [8.6, 8.6, 8.6, 8.5]}, "highest_power_factor_over_relaxation_time_1e10_W_per_m_K2_s": {"300 K": 23, "600 K": 24, "900 K": 24}, "doping_at_that_power_factor_per_cm3": {"300 K": 1e+21, "600 K": 1e+21, "900 K": 1e+21}, "seebeck_coefficient_at_that_power_factor_microvolt_per_K": {"300 K": 241, "600 K": 286, "900 K": 319}, "gap_of_these_bands_eV": 5.46}, "structure": {"cell": {"a": 4.988, "c": 5.675}, "sites": [["Ge", "3a", 0.451, 0, "1/3"], ["O", "6c", 0.093, 0.6968, 0.4232]], "relaxed_in": "r²SCAN", "starting_structure": "a measured one from the Crystallography Open Database"}, "ground_state": {"method": "r²SCAN", "program": "dft", "energy_above_hull_meV_per_atom": 58, "magnetic_order": "none"}, "notes_on_the_results": {"notes": ["The holes are so heavy that they may hop rather than move in bands, which the calculation assumes.", "The bands are r²SCAN's, corrected by a fit to HSE06's own levels at 54 k-points. Near the edges the fit misses a point that is left out of it by about 3 meV, on average.", "The bands have a gap of 5.46 eV, against a gap of 4.22 eV in r²SCAN with spin–orbit coupling.", "Within 0.3 eV of their top, the valence bands have maxima at K (one valley), at L (3 valleys), at Γ (one valley, 0.06 eV lower), at a point near k = (0.33, 0.33, 0.1) (4 valleys, 0.10 eV lower) and further off at other points. Here k is in the reciprocal axes of the conventional cell. Valleys with a barrier of under 15 meV between them count as one.", "The highest power factor is sought among the dopings of 10¹⁷ to 10²¹ per cm³ that give the coefficient the carriers' own sign, and leave the Fermi level within 0.5 eV of the gap. At 300, 600 and 900 K it is still rising at one of those limits.", "The remaining notes are on the crystal's structure and ground state.", "The crystal lies 58 meV per atom above another structure of this formula, one from the Materials Project in space group P4_2/mnm."]}, "run_times": {"this_property": ["r²SCAN+SOC single point with band energies, 2 runs (9 atoms, 100 k-points): 20 s (bands at 55 k-points) and 27 s (bands at 75 k-points) on 16 vCPUs (AMD EPYC).", "r²SCAN+SOC single point with band energies, 3 runs (9 atoms, 100 k-points): from 29 s (bands at 7 k-points) to 40 s (bands at 4 k-points) on 4 vCPUs, summing to 1.7 min.", "Gaussian-process model of a hybrid's correction to the bands, 3 runs: 2 s each on 4 vCPUs (AMD EPYC), summing to 6 s.", "HSE06+SOC single point with band energies, 2 runs (9 atoms, 36 k-points, light settings): 4.4 min (bands at 27 k-points) and 4.6 min (bands at 20 k-points) on 16 vCPUs (AMD EPYC).", "BoltzTraP2, band interpolation and Boltzmann transport (9 atoms, 18 bands, 94 irreducible k-points): 14 s on 4 vCPUs (AMD EPYC).", "BoltzTraP2, band interpolation and search for valleys (9 atoms, 18 bands, 94 irreducible k-points): 5 s on 4 vCPUs (AMD EPYC).", "Together these used 2.7 vCPU-hours."]}}